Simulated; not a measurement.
{"material": "amorphous Hf₀.₈Si₀.₂O₁.₄₅N₀.₃₆ on monolayer MoTe₂", "family": "amorphous insulators on monolayer channels", "design": {"channel": "MoTe2", "host": "Hf", "guest": "Si", "share": 0.2, "nitrogen": 0.2}, "what": "one periodic stack of amorphous Hf₀.₈Si₀.₂O₁.₄₅N₀.₃₆ and monolayer MoTe₂, with two interfaces", "formula": "Hf40Mo12H8N18O77Si10Te24", "method": "A stack is periodic, with one perfect trigonal prismatic sheet of 12 formula units between the two faces of a film of the insulator. The film was melted and quenched alone by the learned potential PET-MAD, with every mass set to 25 u, and four hydrogens on each face, which extra anions balance (two H₂O in an oxide). Restraints kept it within 21 Å, the anions apart, and each hydrogen on an anion near its face. That potential, with D3's dispersion, laid the sheet on the film and set the stack's height. Then r²SCAN+rVV10 relaxed its atoms for up to about eight steps at Γ, and r²SCAN at one other k-point lined up the sheet and the film's middle by the potentials at their atoms. The insulator's edges are medians over 6 cells of the glass alone, which PET-MAD quenched and r²SCAN relaxed. They are from PBE0 with 1/ε∞ of exact exchange, in one snapshot of PET-MAD's zero-point and 300 K vibrations. The sheet is cut from the 2H crystal, as r²SCAN+rVV10 relaxes that. Its edges are the free sheet's in HSE06, each moved as spin–orbit coupling moves r²SCAN's. The code is our DFT code, but for the crystal, the spin–orbit shifts and the glass's ε∞, which are VASP's.", "check_against_measurements": {"summary": "This method failed its check, against 20 barriers for holes by photoemission on MoS₂ and WS₂ of one or more layers. A change of insulator was 1.31 eV off (root mean square), where 0.5 was allowed and predicting no change gives 1.28. The values were 1.0 eV off, and the worst, one each of TiO₂ and ZnO, 2.5 eV. Three changes of channel on silica were 0.95 eV off, against 0.57. Six conduction edges by internal photoemission were from 0.4 eV too low to 1.4 eV too high. These figures are from before hydrogen was tethered to the anions in the melt. The channel's gap, which the barrier for electrons subtracts, is unchecked, as are the density, the permittivity and the bonds.", "properties": {}}, "caveats": ["The barriers rest on the dipoles of the film's faces, which the potential and the assumed amount of hydrogen set, and the standard errors leave that out. The potential feels no long-range field, and nothing keeps a film unpolarised. So a stack's barriers are for the film's middle, between faces whose own can differ by 2 eV. An insulator that is grown on a sheet may meet it quite differently, and its screening of the sheet's gap isn't included.", "A stack has a gap if r²SCAN gives it over 0.3 eV at its one k-point. The others are averaged in, and the mean is unsound if they are the majority.", "By our own rule, a cell is partly crystallised if its cations' strongest Bragg peak is over half a perfect crystal's. Glassy ones have 0.15 to 0.4 of it, and some lie between.", "The hybrid's gaps of these glasses can miss those of real films by about 2 eV either way. Silica's is 9.9 eV against a measured 8.9 (Afanas'ev and Stesmans, 2000).", "The quick quench leaves defects in some films, such as molecules of water, or silicon with under four anions."], "this_stack": {"electron_barrier_ev": 1.684, "hole_barrier_ev": 2.233, "r2scan_gap_at_one_k_point_ev": 1.515}, "mean_of_all_stacks": {"electron_barrier_ev": 1.583, "hole_barrier_ev": 2.334, "percent_with_a_gap": 100.0}, "partly_crystallised": false, "strongest_bragg_peak_of_the_cations": 0.36, "closest_pair_across_without_hydrogen": {"atoms": "Te–O", "angstrom": 2.89}, "hydrogens_on_no_anion": 0, "oxygens_with_two_or_more_hydrogens": 1, "silicons_with_under_four_anions": 0, "quench_ps": 14.7, "structure_from_learned_potential": {"lattice_angstrom": [[12.271, 0.0, 0.0], [-6.135, 10.627, 0.0], [0.0, 0.0, 24.169]], "sites_fractional": [["Mo", 0.1738, 0.6716, 0.0728], ["Te", 0.8385, 0.3375, 0.9981], ["Te", 0.8412, 0.3386, 0.147], ["Mo", 0.3399, 0.005, 0.0744], ["Te", 0.0068, 0.6713, 0.9986], ["Te", 0.008, 0.6721, 0.1472], ["Mo", 0.1725, 0.1706, 0.0738], ["Te", 0.8399, 0.8372, 0.9977], ["Te", 0.8397, 0.8402, 0.1445], ["Mo", 0.3365, 0.5032, 0.0736], ["Te", 0.0095, 0.1717, 0.9973], ["Te", 0.0052, 0.1722, 0.1463], ["Mo", 0.5068, 0.8395, 0.0725], ["Te", 0.1737, 0.5055, 0.9979], ["Te", 0.1705, 0.5036, 0.1474], ["Mo", 0.5076, 0.3386, 0.0743], ["Te", 0.1747, 0.0054, 0.999], ["Te", 0.1719, 0.0041, 0.1484], ["Mo", 0.6729, 0.6709, 0.0721], ["Te", 0.3393, 0.3381, 0.0012], ["Te", 0.3387, 0.3372, 0.1481], ["Mo", 0.8397, 0.0062, 0.071], ["Te", 0.5045, 0.6699, 0.9987], ["Te", 0.5043, 0.67, 0.1453], ["Mo", 0.674, 0.1711, 0.0733], ["Te", 0.34, 0.8397, 0.9989], ["Te", 0.34, 0.8376, 0.1479], ["Mo", 0.8404, 0.5052, 0.0731], ["Te", 0.5063, 0.17, 0.0005], ["Te", 0.5085, 0.1724, 0.1483], ["Mo", 0.0073, 0.8385, 0.0727], ["Te", 0.6732, 0.5038, 0.9991], ["Te", 0.6748, 0.5072, 0.1478], ["Mo", 0.0068, 0.3387, 0.0718], ["Te", 0.6721, 0.0053, 0.9975], ["Te", 0.6745, 0.0046, 0.1471], ["O", 0.0514, 0.3496, 0.3007], ["O", 0.7616, 0.9376, 0.5508], ["O", 0.6685, 0.2438, 0.4978], ["Hf", 0.3073, 0.1453, 0.3315], ["O", 0.9018, 0.6451, 0.3886], ["O", 0.1558, 0.5259, 0.4988], ["O", 0.3702, 0.6631, 0.4356], ["O", 0.8915, 0.244, 0.5221], ["O", 0.9932, 0.0939, 0.4979], ["O", 0.9825, 0.9425, 0.5926], ["Hf", 0.6273, 0.8331, 0.7436], ["Hf", 0.163, 0.21, 0.4508], ["O", 0.9166, 0.7593, 0.6948], ["N", 0.3937, 0.0787, 0.8146], ["Hf", 0.8451, 0.1098, 0.701], ["O", 0.9361, 0.0172, 0.2614], ["N", 0.8919, 0.4114, 0.6001], ["O", 0.4356, 0.091, 0.284], ["Hf", 0.8567, 0.8548, 0.6511], ["O", 0.5299, 0.771, 0.3484], ["N", 0.1776, 0.6776, 0.4063], ["Hf", 0.8355, 0.2035, 0.8161], ["O", 0.08, 0.6879, 0.6626], ["O", 0.9288, 0.3591, 0.3919], ["O", 0.6535, 0.1718, 0.3929], ["O", 0.066, 0.2233, 0.3908], ["Hf", 0.8407, 0.846, 0.2948], ["N", 0.3181, 0.7976, 0.4981], ["Hf", 0.4199, 0.4479, 0.488], ["O", 0.3753, 0.1096, 0.6811], ["Hf", 0.9882, 0.6527, 0.7302], ["O", 0.3991, 0.1406, 0.5743], ["O", 0.7204, 0.0336, 0.7681], ["Hf", 0.8249, 0.9531, 0.4761], ["O", 0.2289, 0.208, 0.6353], ["N", 0.2251, 0.3843, 0.7243], ["Hf", 0.5379, 0.047, 0.7914], ["Hf", 0.7616, 0.5726, 0.4737], ["N", 0.3752, 0.9242, 0.726], ["O", 0.2355, 0.2376, 0.8648], ["Si", 0.3383, 0.1475, 0.5147], ["O", 0.8011, 0.2586, 0.296], ["O", 0.9828, 0.1028, 0.6595], ["O", 0.1311, 0.606, 0.7563], ["O", 0.2856, 0.1954, 0.7601], ["O", 0.8064, 0.4854, 0.7116], ["Hf", 0.3326, 0.7465, 0.7553], ["Hf", 0.9909, 0.5468, 0.4083], ["Hf", 0.8215, 0.5781, 0.304], ["O", 0.2834, 0.962, 0.3503], ["O", 0.8628, 0.2749, 0.7328], ["O", 0.0568, 0.3119, 0.5969], ["Hf", 0.1472, 0.1926, 0.7112], ["Si", 0.243, 0.6543, 0.4648], ["N", 0.7, 0.6379, 0.3343], ["N", 0.8476, 0.6639, 0.7922], ["O", 0.7076, 0.6991, 0.6274], ["O", 0.4663, 0.307, 0.9029], ["O", 0.3793, 0.3454, 0.3242], ["O", 0.8691, 0.1012, 0.8694], ["Hf", 0.3397, 0.6962, 0.3514], ["O", 0.2272, 0.3319, 0.5245], ["Hf", 0.6227, 0.2168, 0.3133], ["O", 0.2853, 0.5317, 0.3241], ["Si", 0.1593, 0.7149, 0.6061], ["Hf", 0.0767, 0.1241, 0.578], ["O", 0.5674, 0.3947, 0.7974], ["O", 0.5747, 0.016, 0.3091], ["O", 0.4548, 0.3992, 0.5771], ["N", 0.4446, 0.726, 0.6993], ["Hf", 0.6443, 0.7185, 0.392], ["O", 0.0937, 0.0033, 0.7262], ["N", 0.8209, 0.7733, 0.4477], ["N", 0.6691, 0.4037, 0.2977], ["O", 0.804, 0.5625, 0.5603], ["O", 0.2868, 0.3848, 0.4213], ["O", 0.3962, 0.5862, 0.528], ["Hf", 0.22, 0.4739, 0.5656], ["N", 0.2473, 0.6432, 0.6101], ["Hf", 0.8061, 0.2484, 0.4551], ["O", 0.2255, 0.1213, 0.4016], ["O", 0.7607, 0.9081, 0.3585], ["Si", 0.9125, 0.286, 0.5859], ["Hf", 0.4115, 0.5279, 0.7133], ["O", 0.6243, 0.3413, 0.6286], ["Hf", 0.1507, 0.456, 0.7768], ["N", 0.8934, 0.4963, 0.481], ["Si", 0.916, 0.5242, 0.5514], ["O", 0.5057, 0.791, 0.5923], ["Hf", 0.3938, 0.965, 0.5505], ["Hf", 0.6694, 0.531, 0.7484], ["Hf", 0.6598, 0.9903, 0.5949], ["O", 0.9945, 0.1599, 0.7672], ["O", 0.8779, 0.7238, 0.2543], ["O", 0.9493, 0.5061, 0.32], ["O", 0.6736, 0.182, 0.837], ["O", 0.1768, 0.1794, 0.2911], ["Hf", 0.0371, 0.1432, 0.8468], ["O", 0.2449, 0.8652, 0.5973], ["Hf", 0.4248, 0.2792, 0.6372], ["O", 0.6577, 0.4244, 0.4241], ["O", 0.5945, 0.1441, 0.7148], ["Hf", 0.6317, 0.9681, 0.3794], ["O", 0.4347, 0.9104, 0.3878], ["O", 0.0801, 0.843, 0.4407], ["Hf", 0.5564, 0.437, 0.3537], ["O", 0.5941, 0.6536, 0.7563], ["O", 0.5565, 0.9683, 0.5252], ["Hf", 0.9563, 0.863, 0.7755], ["O", 0.1918, 0.1009, 0.5232], ["N", 0.3721, 0.0462, 0.4777], ["O", 0.3256, 0.5871, 0.7917], ["Hf", 0.6359, 0.5248, 0.5997], ["N", 0.5227, 0.4524, 0.6858], ["O", 0.3747, 0.5423, 0.6322], ["O", 0.5001, 0.857, 0.797], ["O", 0.0091, 0.9729, 0.8415], ["N", 0.4186, 0.2812, 0.4794], ["Si", 0.9348, 0.3607, 0.3209], ["Si", 0.4628, 0.0442, 0.6818], ["Hf", 0.2032, 0.3462, 0.3403], ["Hf", 0.4787, 0.7743, 0.5052], ["O", 0.7765, 0.0724, 0.437], ["Hf", 0.2597, 0.8889, 0.4286], ["O", 0.5277, 0.5443, 0.4176], ["Si", 0.95, 0.7987, 0.4083], ["Hf", 0.2585, 0.0044, 0.7506], ["O", 0.0524, 0.6509, 0.5579], ["O", 0.5074, 0.0146, 0.6238], ["O", 0.6164, 0.5586, 0.5168], ["O", 0.9694, 0.8751, 0.3521], ["Si", 0.3937, 0.6864, 0.6318], ["N", 0.7946, 0.1719, 0.6278], ["Hf", 0.408, 0.249, 0.8259], ["O", 0.3423, 0.8153, 0.2922], ["O", 0.4895, 0.2364, 0.3659], ["O", 0.1105, 0.8244, 0.771], ["N", 0.032, 0.3441, 0.8397], ["O", 0.7021, 0.9307, 0.6678], ["Si", 0.4102, 0.9564, 0.3185], ["O", 0.6596, 0.8141, 0.2591], ["Hf", 0.7608, 0.3257, 0.666], ["Hf", 0.5401, 0.229, 0.4464], ["O", 0.6233, 0.8376, 0.4513], ["O", 0.8211, 0.8904, 0.7373], ["H", 0.598, 0.797, 0.2903], ["H", 0.6122, 0.7536, 0.2303], ["H", 0.9103, 0.0785, 0.2676], ["H", 0.0894, 0.1148, 0.2829], ["H", 0.2672, 0.28, 0.9002], ["H", 0.554, 0.3677, 0.9075], ["H", 0.0403, 0.3846, 0.8777], ["H", 0.8478, 0.638, 0.8324]]}, "structure_after_r2scan": {"lattice_angstrom": [[12.271, 0.0, 0.0], [-6.135, 10.627, 0.0], [0.0, 0.0, 24.169]], "sites_fractional": [["Mo", 0.2055, 0.6839, 0.0695], ["Te", 0.8696, 0.3506, 0.9947], ["Te", 0.873, 0.3537, 0.1442], ["Mo", 0.3682, 0.0168, 0.0712], ["Te", 0.0379, 0.6857, 0.9956], ["Te", 0.0374, 0.6852, 0.1433], ["Mo", 0.2042, 0.1824, 0.0707], ["Te", 0.8709, 0.8513, 0.9934], ["Te", 0.8684, 0.8519, 0.1415], ["Mo", 0.3631, 0.5156, 0.0704], ["Te", 0.0393, 0.1847, 0.9951], ["Te", 0.0348, 0.1847, 0.1422], ["Mo", 0.5383, 0.8564, 0.0694], ["Te", 0.2039, 0.5196, 0.9935], ["Te", 0.2009, 0.5178, 0.1458], ["Mo", 0.5381, 0.3533, 0.0702], ["Te", 0.2059, 0.0192, 0.995], ["Te", 0.2022, 0.0168, 0.1462], ["Mo", 0.7057, 0.6829, 0.0677], ["Te", 0.3685, 0.3524, 0.998], ["Te", 0.3692, 0.3509, 0.1453], ["Mo", 0.8664, 0.0167, 0.0676], ["Te", 0.5342, 0.6843, 0.996], ["Te", 0.5362, 0.6834, 0.14], ["Mo", 0.7075, 0.1837, 0.0706], ["Te", 0.3705, 0.8535, 0.9953], ["Te", 0.3707, 0.851, 0.145], ["Mo", 0.8688, 0.5172, 0.069], ["Te", 0.5385, 0.1827, 0.9981], ["Te", 0.5396, 0.1859, 0.1447], ["Mo", 0.0381, 0.8542, 0.0693], ["Te", 0.7029, 0.5155, 0.9941], ["Te", 0.7047, 0.5193, 0.1442], ["Mo", 0.0391, 0.3555, 0.0686], ["Te", 0.7017, 0.0188, 0.9933], ["Te", 0.7055, 0.0182, 0.1452], ["O", 0.0465, 0.3492, 0.3021], ["O", 0.7573, 0.9375, 0.5537], ["O", 0.6577, 0.24, 0.4995], ["Hf", 0.3026, 0.1425, 0.3304], ["O", 0.8941, 0.6402, 0.3934], ["O", 0.1482, 0.5244, 0.4986], ["O", 0.3643, 0.6608, 0.4365], ["O", 0.8778, 0.2346, 0.5247], ["O", 0.9868, 0.0916, 0.4976], ["O", 0.9794, 0.9383, 0.5916], ["Hf", 0.6166, 0.8298, 0.7448], ["Hf", 0.1584, 0.2056, 0.4503], ["O", 0.9092, 0.7559, 0.6952], ["N", 0.386, 0.0766, 0.8139], ["Hf", 0.8351, 0.1022, 0.7036], ["O", 0.9329, 0.016, 0.2617], ["N", 0.8833, 0.4065, 0.6022], ["O", 0.4304, 0.0884, 0.2844], ["Hf", 0.8558, 0.8547, 0.6509], ["O", 0.5246, 0.7693, 0.3498], ["N", 0.1716, 0.6765, 0.4065], ["Hf", 0.827, 0.1974, 0.8187], ["O", 0.0737, 0.6868, 0.6641], ["O", 0.9241, 0.3549, 0.394], ["O", 0.6495, 0.1752, 0.3942], ["O", 0.0608, 0.2142, 0.3895], ["Hf", 0.8372, 0.846, 0.2956], ["N", 0.312, 0.7962, 0.4984], ["Hf", 0.4126, 0.4458, 0.4882], ["O", 0.3694, 0.1098, 0.683], ["Hf", 0.9796, 0.6488, 0.7313], ["O", 0.3912, 0.1394, 0.575], ["O", 0.7123, 0.0283, 0.772], ["Hf", 0.817, 0.9511, 0.478], ["O", 0.2197, 0.2039, 0.6352], ["N", 0.2173, 0.3781, 0.724], ["Hf", 0.5288, 0.0428, 0.7937], ["Hf", 0.7545, 0.5683, 0.4745], ["N", 0.3656, 0.9205, 0.7266], ["O", 0.2344, 0.2421, 0.867], ["Si", 0.3313, 0.1456, 0.5153], ["O", 0.7959, 0.2565, 0.2978], ["O", 0.9691, 0.0922, 0.6592], ["O", 0.119, 0.6001, 0.7577], ["O", 0.268, 0.1856, 0.7625], ["O", 0.7973, 0.4818, 0.7131], ["Hf", 0.3212, 0.7425, 0.7563], ["Hf", 0.9855, 0.5428, 0.4103], ["Hf", 0.8167, 0.5776, 0.3061], ["O", 0.277, 0.9576, 0.3498], ["O", 0.8544, 0.2693, 0.7358], ["O", 0.0481, 0.3068, 0.5978], ["Hf", 0.1363, 0.1852, 0.7107], ["Si", 0.2368, 0.6536, 0.4648], ["N", 0.6959, 0.6351, 0.3375], ["N", 0.8381, 0.6633, 0.7926], ["O", 0.7041, 0.6999, 0.627], ["O", 0.471, 0.2935, 0.9022], ["O", 0.3734, 0.3426, 0.3242], ["O", 0.8655, 0.0973, 0.8712], ["Hf", 0.3343, 0.6935, 0.3518], ["O", 0.2204, 0.3311, 0.5241], ["Hf", 0.618, 0.2165, 0.3138], ["O", 0.2812, 0.5295, 0.3254], ["Si", 0.1495, 0.7125, 0.6067], ["Hf", 0.0682, 0.1199, 0.5777], ["O", 0.552, 0.3924, 0.7961], ["O", 0.5703, 0.0148, 0.3103], ["O", 0.4469, 0.3964, 0.5771], ["N", 0.4339, 0.7228, 0.7003], ["Hf", 0.6376, 0.7158, 0.3934], ["O", 0.0825, 0.9949, 0.723], ["N", 0.8144, 0.7717, 0.4498], ["N", 0.6653, 0.4039, 0.2999], ["O", 0.7931, 0.5545, 0.5607], ["O", 0.2787, 0.3807, 0.421], ["O", 0.3884, 0.583, 0.5294], ["Hf", 0.2116, 0.4702, 0.5656], ["N", 0.2379, 0.6411, 0.6101], ["Hf", 0.7976, 0.2473, 0.4573], ["O", 0.2212, 0.1163, 0.4008], ["O", 0.7554, 0.9049, 0.3599], ["Si", 0.903, 0.2805, 0.5882], ["Hf", 0.4019, 0.5242, 0.7137], ["O", 0.6152, 0.3363, 0.6308], ["Hf", 0.1393, 0.4489, 0.7757], ["N", 0.8829, 0.4849, 0.4824], ["Si", 0.906, 0.517, 0.5527], ["O", 0.4967, 0.7875, 0.5934], ["Hf", 0.3856, 0.9614, 0.5512], ["Hf", 0.6608, 0.5291, 0.749], ["Hf", 0.6517, 0.988, 0.5966], ["O", 0.9878, 0.1566, 0.7677], ["O", 0.8685, 0.7202, 0.2553], ["O", 0.9437, 0.5037, 0.3231], ["O", 0.665, 0.1769, 0.839], ["O", 0.1721, 0.1761, 0.2905], ["Hf", 0.0346, 0.1451, 0.8482], ["O", 0.2348, 0.863, 0.5972], ["Hf", 0.4167, 0.2764, 0.6371], ["O", 0.6476, 0.4206, 0.4261], ["O", 0.587, 0.1397, 0.7165], ["Hf", 0.6279, 0.9656, 0.3799], ["O", 0.4299, 0.9102, 0.3885], ["O", 0.0747, 0.8411, 0.4426], ["Hf", 0.5495, 0.4349, 0.3548], ["O", 0.5852, 0.6518, 0.7568], ["O", 0.5485, 0.9642, 0.5268], ["Hf", 0.948, 0.8617, 0.7756], ["O", 0.1849, 0.0989, 0.5233], ["N", 0.365, 0.0443, 0.4785], ["O", 0.3134, 0.5803, 0.7906], ["Hf", 0.6279, 0.5244, 0.5999], ["N", 0.5175, 0.4541, 0.6849], ["O", 0.3635, 0.5387, 0.6331], ["O", 0.487, 0.8513, 0.7983], ["O", 0.0108, 0.9764, 0.8396], ["N", 0.4092, 0.2787, 0.479], ["Si", 0.9294, 0.3585, 0.3231], ["Si", 0.4547, 0.0418, 0.6833], ["Hf", 0.1972, 0.3416, 0.3398], ["Hf", 0.4715, 0.7716, 0.5063], ["O", 0.7682, 0.0703, 0.4386], ["Hf", 0.2536, 0.8886, 0.4283], ["O", 0.5191, 0.5416, 0.4178], ["Si", 0.943, 0.795, 0.4109], ["Hf", 0.2481, 0.9991, 0.7513], ["O", 0.0405, 0.6465, 0.5593], ["O", 0.4984, 0.0129, 0.6249], ["O", 0.6101, 0.5584, 0.5169], ["O", 0.9623, 0.8673, 0.3535], ["Si", 0.3835, 0.6837, 0.6326], ["N", 0.7866, 0.1679, 0.6307], ["Hf", 0.3969, 0.2452, 0.8271], ["O", 0.3388, 0.8127, 0.2927], ["O", 0.4836, 0.2351, 0.3657], ["O", 0.1009, 0.82, 0.7725], ["N", 0.0278, 0.3385, 0.8407], ["O", 0.6838, 0.9284, 0.6708], ["Si", 0.4058, 0.954, 0.3187], ["O", 0.6569, 0.8124, 0.26], ["Hf", 0.7505, 0.3207, 0.6683], ["Hf", 0.5314, 0.2243, 0.4465], ["O", 0.6175, 0.8356, 0.4536], ["O", 0.8138, 0.8914, 0.7362], ["H", 0.593, 0.7945, 0.2897], ["H", 0.6123, 0.7563, 0.2291], ["H", 0.9101, 0.0807, 0.2638], ["H", 0.0841, 0.1115, 0.2821], ["H", 0.2636, 0.2845, 0.9025], ["H", 0.5611, 0.3461, 0.9042], ["H", 0.0396, 0.3794, 0.8788], ["H", 0.8393, 0.6411, 0.8334]]}, "definitions": "The barrier for holes is the channel's valence edge less the insulator's, and that for electrons is the insulator's conduction edge less the channel's. By our own rule, the glass's valence edge passes over one filled level for every 20 anions, which in oxides usually puts it 0.2 to 0.7 eV under the highest, and with nitrogen can put it further. Its conduction edge passes over up to as many empty levels that are spread over fewer than ten atoms.", "run_times": ["r²SCAN and HSE06 on the channel in our DFT code, 2 runs (3 to 12 atoms): 17 to 235 s each on 16 vCPUs (AMD EPYC, Intel Xeon).", "melt, quench and vibrations of the glass with PET-MAD, 6 runs (99 atoms): 924 to 2,653 s each on 4 vCPUs (AMD EPYC, Intel Xeon).", "r²SCAN relaxation of the glass in our DFT code, 6 runs (99 atoms): 152 to 981 s each on 16 vCPUs (AMD EPYC, Intel Xeon).", "levels of the glass in our DFT code, once with HSE06 and twice with dielectric-dependent PBE0, 6 runs (99 atoms): 371 to 793 s each on 16 vCPUs (AMD EPYC, Intel Xeon).", "melt and quench of the film with PET-MAD, 16 runs (153 atoms): 933 to 1,965 s each on 4 vCPUs (AMD EPYC, Intel Xeon).", "relaxation of the sheet on the film with PET-MAD and D3, 16 runs (189 atoms): 370 to 1,001 s each on 4 vCPUs (AMD EPYC, Intel Xeon).", "r²SCAN+rVV10 relaxation of the stack in our DFT code, 16 runs (189 atoms): 131 to 478 s each on 16 vCPUs (AMD EPYC, Intel Xeon)."]}